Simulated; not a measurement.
{"formula": "MgCoP4O12", "space_group": "C2/c", "property": "electronic permittivity and Born charges", "method": {"name": "HSE06 perturbation theory, with the ions held, on the structure from r²SCAN+U (U = 2.3 eV on Co), in its magnetic order", "program": "dft", "known_error": "In our tests of HSE06 on 15 magnetic insulators, beside four in which it gave no value or didn't finish, the electronic permittivity was typically 6% from the measured one, and no crystal's mean error was much over 10%, except in two compounds of Eu, whose values were 20 and 51% too high."}, "notes": ["The indices and the reflectance, at normal incidence, hold well below the gap and above the vibrations, and the polarisability is by Clausius and Mossotti's relation. A single permittivity is a mean over directions, and the single index and the reflectance follow from the mean electronic permittivity. The principal indices are listed lowest first, and the birefringence is their spread.", "Tensors have x along a and y in the plane of a and b, and a Born tensor is that of the atom at its site's listed position, with a row for each direction of the field. An element's sites are numbered in the structure's order.", "The structure's stability wasn't tested in HSE06.", "The remaining notes are on the crystal's structure and ground state.", "In our tests on oxides, the gap in r²SCAN with a U missed measured ones by 0.5 eV on average, and was about as often too wide as too narrow.", "r²SCAN+U can choose the wrong magnetic order, or give one to a crystal that really has none."], "structure": {"cell": {"a": 11.768, "b": 8.267, "c": 10.023, "beta": 119.01}, "sites": [["Mg", "4e", 0, 0.552, 0.25], ["Co", "4c", 0.25, 0.25, 0], ["P", "8f", 0.0093, 0.2389, 0.4778], ["P", "8f", 0.1972, 0.0097, 0.6958], ["O", "8f", 0.0292, 0.3803, 0.4033], ["O", "8f", 0.0465, 0.2608, 0.9158], ["O", "8f", 0.0766, 0.108, 0.1495], ["O", "8f", 0.1447, 0.146, 0.5664], ["O", "8f", 0.1995, 0.421, 0.8225], ["O", "8f", 0.2326, 0.0777, 0.8466]], "relaxed_in": "r²SCAN+U (U = 2.3 eV on Co)", "starting_structure": "a calculated one from the Materials Project"}, "values": {"electronic_permittivity": 2.55, "refractive_index": 1.6, "principal_refractive_indices": [1.586, 1.601, 1.604], "birefringence": 0.018, "reflectance_below_the_gap": 0.053, "electronic_polarisability_Å3_per_formula_unit": 17.3, "electronic_permittivity_tensor": [[2.52, 0, 0.01], [0, 2.57, 0], [0.01, 0, 2.56]], "born_charges_e": [{"site": "Mg", "mean": 2.41, "tensor": [[2.39, 0, -0.11], [0, 2.43, 0], [0.05, 0, 2.41]]}, {"site": "Co", "mean": 2.35, "tensor": [[2.33, 0.07, -0.24], [-0.02, 2.28, 0.09], [-0.32, 0.42, 2.44]]}, {"site": "P1", "mean": 3.56, "tensor": [[3.47, 0.22, 0.12], [-0.32, 3.82, 0.15], [0.35, -0.22, 3.39]]}, {"site": "P2", "mean": 3.61, "tensor": [[3.38, -0.57, 0.42], [-0.01, 3.72, 0.27], [0.25, 0.29, 3.74]]}, {"site": "O1", "mean": -1.47, "tensor": [[-1.22, -0.39, 0.27], [-0.31, -1.83, 0.48], [0.16, 0.48, -1.36]]}, {"site": "O2", "mean": -1.57, "tensor": [[-2.02, -0.06, 0.28], [-0.33, -1.25, 0.33], [0.24, 0.15, -1.45]]}, {"site": "O3", "mean": -1.69, "tensor": [[-1.51, 0.69, -0.53], [0.77, -2.03, 0.83], [-0.57, 0.82, -1.53]]}, {"site": "O4", "mean": -1.67, "tensor": [[-1.4, 0.63, -0.61], [0.5, -1.83, 0.81], [-0.57, 0.86, -1.78]]}, {"site": "O5", "mean": -1.62, "tensor": [[-2.01, -0.6, 0.09], [-0.47, -1.52, 0.37], [-0.03, 0.26, -1.33]]}, {"site": "O6", "mean": -1.53, "tensor": [[-1.06, 0.17, 0.15], [0.21, -1.43, -0.7], [0.3, -0.73, -2.1]]}]}, "ground_state": {"method": "r²SCAN+U", "program": "dft", "energy_above_hull_meV_per_atom": 0, "magnetic_order": "antiferromagnetic"}, "run_times": {"this_property": ["HSE06 single point (36 atoms, 9 k-points, spin-polarised): 9.4 min on 16 vCPUs (Intel Xeon).", "HSE06 DFPT permittivity and Born charges with their ground state (36 atoms, 9 k-points, further k-points of its own for the field's response, spin-polarised): 4.3 min on 32 vCPUs (AMD EPYC).", "Together these used 4.8 vCPU-hours."]}}